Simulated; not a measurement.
{"formula": "Co2TiAl", "space_group": "Fm-3m", "property": "relaxed structure and ground state", "method": {"name": "PBEsol", "program": "dft", "in_general": "The crystal is relaxed with density functional theory in a plane-wave PAW code, using PBEsol, a GGA functional, with spin. DFT starts from a learned potential's guess (PET-MAD or PET-OMat) where that lies near the starting structure, and from the starting structure too where the guess goes far. A few collinear magnetic orders are tried wherever a moment survives, and the relaxation keeps the starting symmetry unless such an order lowers it. All this is at 0 K, for perfectly ordered crystals, without zero-point energy, spin–orbit coupling, a Hubbard U or long-range dispersion forces."}, "values": {"volume_Å3_per_atom": 11.96, "density_g_per_cm3": 6.69, "formation_energy_eV_per_atom": -0.635, "band_gap_eV": 0.0, "magnetic_order": "ferromagnetic", "net_spin_moment_μB_per_formula_unit": 0.97, "largest_atomic_spin_moment_μB": 0.57}, "structure": {"cell": {"a": 5.762}, "sites": [["Co", "8c", 0.25, 0.25, 0.25], ["Ti", "4a", 0, 0, 0], ["Al", "4b", 0.5, 0.5, 0.5]], "relaxed_in": "PBEsol", "starting_structure": "a calculated one from the Materials Project", "before_relaxation": {"space_group": "Fm-3m", "cell": {"a": 5.799}, "sites": [["Co", "8c", 0.25, 0.25, 0.25], ["Ti", "4a", 0, 0, 0], ["Al", "4b", 0.5, 0.5, 0.5]]}}, "notes_on_the_results": {"notes": ["Relaxed Co₂TiAl: space group Fm-3m, 4 atoms in the primitive cell, 11.96 Å³ per atom, 6.69 g/cm³", "Neighbours: Co has 4 Ti at 2.50 Å, 4 Al at 2.50 Å and 6 Co at 2.88 Å. Ti has 8 Co at 2.50 Å and 6 Al at 2.88 Å. Al has 8 Co at 2.50 Å and 6 Ti at 2.88 Å.", "Formation energy: −0.635 eV per atom, from ferromagnetic hcp Co (space group P6_3/mmc), ω-Ti (space group P6/mmm; PBEsol puts this form 14 meV per atom lower than hcp Ti) and fcc Al (space group Fm-3m).", "Magnetism: ferromagnetic, with a net moment of 0.97 μB per formula unit (μ₀M = 0.237 T). The moments within atomic spheres, whose radii are about 0.4 of each atom's shortest bond and so grow with it, are Co 0.57, Ti −0.08 μB.", "This is the lowest state found from eight collinear starts. On the structure relaxed from parallel spins, rougher runs with fewer k-points give the states these energies in meV per Co, by the share of Co–Co pairs that are opposed: parallel, 0; 1/3 at 2.88 Å, +5.8; 2/3 at 2.88 Å (0.2 μB on Co), +16.7; no moments, +21. With each relaxed and with the full k-points, the best other state lies 8.9 meV per Co higher.", "Band gap (PBEsol): none, so it is a metal. The density of states at the Fermi level, averaged over about 0.1 eV, is 0.43 per eV per atom. Its spin polarisation is 69%, in favour of the majority spin. It is on the verge of being a half-metal, and isn't counted as one: the minority spin has a gap of 0.32 eV, with the Fermi level within 0.05 eV of its upper edge."]}, "run_times": {"this_calculation": ["PBEsol single point, 6 runs: from 3 s (4 atoms, 9×9×9 k-mesh, light settings) to 82 s (8 atoms, 2,048 k-points, spin-polarised) on 4 vCPUs, summing to 1.8 min.", "PBEsol relaxation, 3 runs (spin-polarised): from 8 s (4 atoms, 16×16×16 k-mesh, 4 steps) to 46 s (8 atoms, 392 k-points, 5 steps) on 4 vCPUs, summing to 71 s.", "PBEsol relaxation (8 atoms, 2,048 k-points, spin-polarised, 4 steps): 9 s on 16 vCPUs (AMD EPYC).", "PBEsol single point, 6 runs (spin-polarised, light settings): from 4 s (8 atoms, 432 k-points) to 83 s (16 atoms, 216 k-points) on 4 vCPUs, summing to 2.4 min.", "PBEsol single point with band energies, 3 runs (4 atoms, 16×16×16 k-mesh, spin-polarised): from 18 s (bands at 2 k-points) to 21 s (bands at 145 k-points) on 4 vCPUs (Intel Xeon), summing to 59 s.", "Together these used 28 vCPU-minutes."]}}